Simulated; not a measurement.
{"formula": "RhPt8", "space_group": "I4/mmm", "property": "plasma frequency and Fermi velocity", "method": {"name": "r²SCAN", "program": "The DFT code and BoltzTraP2 26.3.1", "known_error": "In our tests on 28 metals, its plasma frequencies missed the measured ones by 13% in the median and were mostly too high, most of all in the magnets Fe and FeSn, at 1.7 and 2.6 times the measured."}, "notes": ["BoltzTraP2 interpolated the bands from 2418 irreducible k-points. The sums over the Fermi surface are at 300 K, without spin–orbit coupling. The plasma frequency is Drude's, unscreened. All electrons are taken to have one mean free path λ, which isn't calculated. Correlations that make electrons heavier are left out.", "These are the figures of the magnetic order that is given, and can change much with that order.", "The remaining notes are on the crystal's structure and ground state.", "r²SCAN can give a metal moments that are too large, or that the real one lacks, and can choose the wrong order."], "caution": "The crystal's structure or ground state is in some doubt; see the notes after the results.", "structure": {"cell": {"a": 8.348, "c": 3.93}, "sites": [["Rh", "2a", 0, 0, 0], ["Pt", "8h", 0.3352, 0.3352, 0], ["Pt", "8i", 0.3313, 0, 0]], "relaxed_in": "r²SCAN", "starting_structure": "a calculated one from the Alexandria database"}, "values": {"plasma_frequency_eV": 7.04, "rms_fermi_velocity_1e5_m_per_s": 4.89, "resistivity_times_mean_free_path_1e-16_ohm_m2": 5.71, "lowest_plasma_frequency_eV": 6.96, "highest_plasma_frequency_eV": 7.18, "resistivity_times_mean_free_path_along_best_axis_1e-16_ohm_m2": 5.53, "resistivity_times_mean_free_path_along_worst_axis_1e-16_ohm_m2": 5.8, "spin_polarisation_of_current_percent": 11}, "ground_state": {"method": "r²SCAN", "program": "dft", "energy_above_hull_meV_per_atom": 0, "magnetic_order": "ferromagnetic"}, "notes_on_the_results": {"notes": ["The plasma frequency is 6.96 eV in the ab plane and 7.18 along c, with a root mean square of 7.04.", "The resistivity times λ is 5.80 × 10⁻¹⁶ Ω m² in the ab plane and 5.53 along c, with a harmonic mean of 5.71.", "The mean plasma frequency is 5.23 eV for the majority spin and 4.71 eV for the minority spin, which add in squares. In these sums the two spins have 0.48 and 0.72 states per eV and atom, with root-mean-square velocities of 5.77 and 4.22 × 10⁵ m/s. With one relaxation time, the current's spin polarisation is 11%, in favour of the majority spin.", "The remaining notes are on the crystal's structure and ground state.", "The ground state leaves out spin–orbit coupling, which is strong on Rh, and can change or remove the moments, and with them the order and any gap."]}, "run_times": {"this_property": ["r²SCAN single point with band energies, 16 runs (9 atoms, 648 k-points, spin-polarised): from 14 s (bands at 78 k-points) to 38 s (bands at 320 k-points) on 16 vCPUs (AMD EPYC), summing to 6.1 min.", "BoltzTraP2, band interpolation and Boltzmann transport, 5 runs (9 atoms): from 32 s (22 bands, 357 irreducible k-points) to 73 s (23 bands, 2,418 irreducible k-points) on 4 vCPUs (Intel Xeon), summing to 3.7 min.", "Together these used 1.9 vCPU-hours."]}}